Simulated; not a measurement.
{"formula": "La5Sc4In4", "space_group": "I4/m", "property": "electric field gradients and quadrupole couplings", "method": {"name": "r²SCAN", "program": "dft", "known_error": "In our tests on 74 crystals, none a known magnet or with a U, 83 quadrupole couplings lay typically 10% from the measured ones, but small ones can be far off, and in four salts with nearly degenerate d orbitals Fe's Mössbauer splittings were mostly 1.6 to 3 times too large."}, "notes": ["The gradients are for atoms at rest. Vzz is the tensor's principal value of largest size. A coupling is the size of eQVzz/h, for the isotope's tabulated quadrupole moment Q (Stone, IAEA, INDC(NDS)-0833, 2021). A site's number counts its element's sites in the structure's order.", "Spin–orbit coupling is left out, which can move the gradients at and beside In. In our tests it moved some heavy elements' by next to nothing, and Bi's in Bi₂Se₃ by over half.", "The gradients are those of the magnetic state, whose order, uneven filling of the orbitals or slight distortion can give a site a gradient or an asymmetry that the structure's symmetry forbids. Where it makes a site's atoms differ, the largest is given. An NQR line leaves out the hyperfine field of that order, which would split it.", "The remaining notes are on the crystal's structure and ground state.", "r²SCAN can give a metal moments that are too large, or that the real one lacks, and can choose the wrong order."], "caution": "Some of these results are doubtful; see the notes after them.", "values": {"sites": {"La1": {"Vzz_1e21_V_per_m2": 4.76, "asymmetry": 0.0, "isotope": "139La", "quadrupole_coupling_size_MHz": 23.7, "highest_NQR_line_MHz": 5.08}, "La2": {"Vzz_1e21_V_per_m2": 8.43, "asymmetry": 0.76, "isotope": "139La", "quadrupole_coupling_size_MHz": 42.0, "highest_NQR_line_MHz": 8.44}, "Sc": {"Vzz_1e21_V_per_m2": 1.65, "asymmetry": 0.44, "isotope": "45Sc", "quadrupole_coupling_size_MHz": 8.76, "highest_NQR_line_MHz": 1.84}, "In": {"Vzz_1e21_V_per_m2": 5.51, "asymmetry": 0.03, "Vzz_axis": "at right angles to c", "isotope": "115In", "quadrupole_coupling_size_MHz": 103, "highest_NQR_line_MHz": 17.2}}}, "structure": {"cell": {"a": 13.035, "c": 4.739}, "sites": [["La", "2a", 0, 0, 0], ["La", "8h", 0.2948, 0.3664, 0], ["Sc", "8h", 0.1019, 0.5751, 0], ["In", "8h", 0.0568, 0.2555, 0]], "relaxed_in": "r²SCAN", "starting_structure": "a calculated one from the Alexandria database"}, "ground_state": {"method": "r²SCAN", "program": "dft", "energy_above_hull_meV_per_atom": 40, "magnetic_order": "ferromagnetic"}, "notes_on_the_results": {"notes": ["Among the atoms of In, Vzz lies along 2 different directions.", "By Löwdin's projections, In's p orbital along the axis of Vzz holds 0.90 electrons, and the two across it 0.94 each on average. These counts move charge from anions to cations, so they compare only between sites with like neighbours, and to about 0.03 electron. In our tests an imbalance of under 0.2 electron followed the gradient poorly.", "At La1, La2 and Sc, a coarser mesh of k-points may change the gradient by up to a quarter, or by 0.04 × 10²¹ V/m² where it is small."]}, "run_times": {"this_property": ["r²SCAN single point with electric field gradients, 2 runs (13 atoms, spin-polarised): 5.2 min (324 k-points) and 23 min (648 k-points) on 16 vCPUs (AMD EPYC).", "r²SCAN single point (13 atoms, 324 k-points, spin-polarised): 5.8 min on 16 vCPUs (AMD EPYC).", "Together these used 9.2 vCPU-hours."]}}